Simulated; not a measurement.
{"formula": "Rb6ZnS4", "space_group": "P6_3mc", "property": "spin–orbit splittings at the band edges", "method": {"name": "r²SCAN with spin–orbit coupling", "program": "dft", "known_error": "In our tests on 11 semiconductors with no atom heavier than tellurium, r²SCAN's split-off energies were typically 5% under the measured ones (in Carrier and Wei, arXiv:cond-mat/0403409), while its gaps are usually too narrow, and its spin splittings have had only one test against measurement (Sakano et al., arXiv:1205.3005)."}, "notes": ["The bands, and so the gap, were made self-consistent with spin–orbit coupling, with no atom moved.", "Coordinates of k are in the reciprocal axes of the conventional cell.", "The remaining notes are on the crystal's structure and ground state.", "The gap in r²SCAN+rVV10 is typically 20 to 30% too narrow, by our tests."], "values": {"r²SCAN_gap_without_the_coupling_eV": 2.2, "r²SCAN_gap_with_the_coupling_eV": 2.19, "valence_top_at": "near k = (0.17, 0, 0)", "conduction_bottom_at": "Γ", "valence_spin_splitting_meV": 12, "conduction_spin_splitting_meV": 0, "conduction_spin_splitting_coefficient_α_eV_Å": "under 0.05"}, "structure": {"cell": {"a": 10.103, "c": 7.899}, "sites": [["Rb", "6c", 0.1466, 0.8534, 0], ["Rb", "6c", 0.472, 0.528, 0.3168], ["Zn", "2b", "1/3", "2/3", 0.7036], ["S", "2b", "1/3", "2/3", 0.01], ["S", "6c", 0.2015, 0.7985, 0.6089]], "relaxed_in": "r²SCAN+rVV10", "starting_structure": "a guess, made by putting other elements into another crystal's structure, and relaxing or resizing it with learned potentials"}, "ground_state": {"method": "r²SCAN+rVV10", "program": "dft", "energy_above_hull_meV_per_atom": 0, "magnetic_order": "none"}, "notes_on_the_results": {"notes": ["Without the coupling, neither edge is a threefold level that lies clear of the other bands, so no split-off energy is given.", "Spins at the valence edge: the band's two branches lie 12 meV apart. The edge lies 0.120 Å⁻¹ from Γ, where time reversal makes them meet, and 8.4 meV higher than the band there. The mean of the two branches is higher at the edge too, and without the coupling the edge already lies 0.12 Å⁻¹ from Γ. So it has been moved by something besides the splitting, and no linear coefficient describes it. Close to Γ the band's branches part by 2αk, with α of 0.11 eV Å across [0 0 1] and next to nothing along it, which doesn't count as the edge's.", "Spins at the conduction edge: the band's two branches lie within 1 meV of each other. Near Γ they have no splitting that is linear in k, or one with a coefficient under 0.05 eV Å."]}, "run_times": {"this_property": ["r²SCAN single point, 2 runs (22 atoms): 24 s (3×3×3 k-mesh) and 50 s (80 k-points) on 4 vCPUs (Intel Xeon).", "r²SCAN single point with band energies, 2 runs (22 atoms, 3×3×3 k-mesh): 7 s (bands at 13 k-points) and 23 s (bands at 24 k-points) on 16 vCPUs (AMD EPYC).", "r²SCAN+SOC single point with band energies (22 atoms, 3×3×3 k-mesh, with a search for the band edges over many further k-points): 53 s on 16 vCPUs (AMD EPYC).", "Together these used 27 vCPU-minutes."]}}